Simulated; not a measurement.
{"subject": "A step of wet etching: the Ge–F bond of [GeF₄–F]⁻, attacked in water by water, helped by HF, with 3 further water molecules", "context": "The molecule can be a dissolved product of etching. The etchant is met in dilute HF. Clusters and etchants are crossed systematically, so this needn't be a workable etch, and one step's rate isn't a film's etch rate.", "cluster_smiles": "[F][Ge-:1]([F])([F])([F])[F:2]", "etchant_smiles": "[OH2:3].F", "numbered_atoms": "1 is the centre, 2 leaves it, and 3 or an atom like it attacks. Protons on N, O, S and halogens are free to move, so the names are of the starting forms.", "total_charge": -1, "method": {"search": "A learned potential (OrbMol-v2), with a correction for the solvent that we fitted to DFT, searched at random for the complexes, intermediates and saddles, with protons passing directly or by way of the other molecules. It kept only paths on which the named etchant breaks the named bond, though a water may bind the centre too, and which leave the cluster's other bonds whole. So an attack by another of the molecules, on another bond or on a capping group may be faster. Most of that search ran on a quicker network that we taught to copy the potential, which then refined the lowest. All structures are closed shells, so no path by way of radicals, or of the solid's own electrons and holes, was searched.", "structures_and_vibrations": "B3LYP-D4 in PySCF, in a C-PCM continuum of water with SMD's radii (but at least 2 Å for metals), then converged the lowest candidates, followed each saddle downhill to both its ends by relaxations in short steps, and gave the vibrations, by differences of its forces. Its basis is def2-SVP on H to F, and def2-TZVP on heavier atoms without the main groups' f functions, with diffuse functions on N, chalcogens and halogens. Every structure, vibration and energy here is from DFT or beyond. ", "energies": "Final energies are single points by PySCF, in the def2-TZVPD basis with density fitting, in SMD's continuum of water at 25 °C, with SMD18's radii for Br and I and at least 2 Å for each metal. Elements past Kr have def2's scalar-relativistic core potentials, and there is no other relativity, no spin–orbit coupling and no counterpoise correction. The second continuum is C-PCM, with 1.2 times the van der Waals radii (1.32 Å for H, and at least 2.4 Å for metals) and no surface tensions. The values in a vacuum are on the same structures. There most ions with two or more negative charges don't bind their last electrons, which only the basis holds in. CCSD(T) is a composite estimate of its basis limit in a vacuum, with ωB97M-V's solvation energy added: Hartree–Fock in quadruple zeta, MP2's correlation extrapolated from triple and quadruple zeta (both by PySCF), and Psi4's DLPNO-CCSD(T) less its local MP2 in triple zeta, with its normal cut-offs, but for a tight one on pairs and looser ones on triples. The bases are jun-cc-pV(n+d)Z for H, B to F and Al to Cl, cc-pwCVnZ for the d block, and aug-cc-pwCVnZ less its highest diffuse shell for the heavier p block, with core potentials from Cu on. The d block's outer cores and the heavier p block's d shells are correlated, and other cores are frozen. On 14 small reactions of ours, the local approximation was 0.014 eV (0.6% of their mean size) from canonical CCSD(T) on average, and at most 0.04 eV (3%), and bound every complex a little too weakly.", "charges_and_bond_orders": "Charges, Wiberg's bond orders (both in intrinsic atomic orbitals) and frontier levels are ωB97M-V's in SMD. Atoms are numbered by their lines in that point's own structure, and angles are in degrees.", "free_energies": "A free energy adds to each method's energy the zero-point and thermal terms of a rigid rotor and harmonic oscillator, with Grimme's free-rotor entropy for soft modes, at 1 mol/L. Each state is the lowest arrangement that was found for it, with no symmetry number or entropy of conformers, so values are for one bond. Changes of conformer and of hydrogen bonds, the moves of protons away from an intermediate's centre or within the reactants' and products' complexes, and a metal's uptake of water are all taken to be fast.", "barriers_and_rates": "The barrier is the largest rise in free energy along the path, from the separate reactants, their complex, or any intermediate that is reached before that rise's top. B3LYP-D4, with estimated thermal terms, judges which minima off the path are so reached. But where such a minimum seemed deep enough to raise the barrier, and its way in lay within about 30 kJ/mol of that top, ωB97M-V at 25 °C settles it for all methods. Every method's barrier is along the path that is lowest by ωB97M-V, which needn't be its own lowest. Rates are Eyring's, with no tunnelling or recrossing. The continuum is that of pure water at 25 °C at every temperature, which is a rough stand-in for a hot or concentrated bath, and its own entropy is counted in the energy. Bringing molecules together costs a gas's entropy here, so a barrier from the separate reactants probably grows too fast with temperature, by roughly 15 kJ/mol in 100 K, and these rates give no reliable activation energy."}, "known_errors": "These calculations missed their check against measurements, in every method. On 31 measured rates of molecules in water, ωB97M-V's barriers are 13 kJ/mol (17%) off on average, which is over a hundredfold in rate. It orders 49 of 53 clearly different pairs of molecules' rates rightly, but its differences are about as far off as the measured ones are large. Against 19 etch rates of Si, Ge and their compounds, each taken as one site's barrier, it's 27 kJ/mol (30%) off, and orders only 16 of 21 clear pairs rightly, so it doesn't predict selectivities. Its 22 activation energies are 30 kJ/mol (51%) too low on average. No molecule tested an oxidation, fluoride's attack on Si, or any bond of Si or Ge but Si–O, and nothing tested HfO₂, ZrO₂, a low-k film or any III–V compound but AlN. Water's own path also runs in such a bath, so a barrier above water's doesn't mean that this etchant slows the step. In our own tests, three new searches in place of the one, with an earlier and less thorough way of following them up, moved 102 barriers by 4 kJ/mol (6%) on average, 13 of them by over 10, and by at most 26. Converging and vibrating the structures again in a triple-zeta basis on every atom moved 21 smaller cases' barriers by 1.2 kJ/mol (1.4%) on average, and by at most 4. The forces leave out the grid's response. Adding it, on a finer grid, moved 34 structures' free energies by 0.3 kJ/mol on average (0.4% of a typical barrier), and by at most 3.", "separate_reactants": {"about": "The zero of every level is the cluster alone at 1 mol/L, and the etchant together with its waters at 1 mol/L, each in the continuum.", "cluster": {"centre": "Ge2", "centre's_charge": 1.98, "centre's_neighbours": [{"atoms": "Ge2–F6", "group": "F, which leaves", "length_ang": 1.768, "bond_order": 0.61, "charge": -0.58, "hydrogen_bonds_accepted": 0}, {"atoms": "Ge2–F1", "group": "F", "length_ang": 1.768, "bond_order": 0.61, "charge": -0.58, "hydrogen_bonds_accepted": 0, "angle_from_the_leaving_atom": 120}, {"atoms": "Ge2–F3", "group": "F", "length_ang": 1.801, "bond_order": 0.56, "charge": -0.61, "hydrogen_bonds_accepted": 0, "angle_from_the_leaving_atom": 90}, {"atoms": "Ge2–F4", "group": "F", "length_ang": 1.801, "bond_order": 0.56, "charge": -0.61, "hydrogen_bonds_accepted": 0, "angle_from_the_leaving_atom": 90}, {"atoms": "Ge2–F5", "group": "F", "length_ang": 1.768, "bond_order": 0.61, "charge": -0.58, "hydrogen_bonds_accepted": 0, "angle_from_the_leaving_atom": 120}], "highest_filled_eV": -12.819, "lowest_empty_eV": 0.613}, "etchant_with_its_waters": {"molecules": "HF + 4 H₂O", "highest_filled_eV": -11.544, "imaginary_modes_counted_as_real_per_cm": ["13i"]}}, "mechanism": "associative: the centre takes a new group, and the bond breaks afterwards", "lowest_path_found": [{"point": "the reactants' complex", "molecules": "GeF₅⁻ + HF + 4 H₂O", "free_energy_at_25_C_kJ_per_mol": {"ωB97M-V": 25.3, "PBE0-D3(BJ)": 26.1, "r²SCAN-D4": 19.8, "LC-ωPBE-D3(BJ)": 31.1, "ωB97M-V in C-PCM": 32.7}, "energy_without_thermal_terms_by_ωB97M-V_kJ_per_mol": -33.9, "centre": "Ge2", "centre's_charge": 1.97, "centre's_neighbours": [{"atoms": "Ge2–F6", "group": "F, which leaves", "length_ang": 1.811, "bond_order": 0.55, "charge": -0.58, "hydrogen_bonds_accepted": 1}, {"atoms": "Ge2–F1", "group": "F", "length_ang": 1.757, "bond_order": 0.63, "charge": -0.57, "hydrogen_bonds_accepted": 0, "angle_from_the_leaving_atom": 91}, {"atoms": "Ge2–F3", "group": "F", "length_ang": 1.806, "bond_order": 0.55, "charge": -0.59, "hydrogen_bonds_accepted": 1, "angle_from_the_leaving_atom": 177}, {"atoms": "Ge2–F4", "group": "F", "length_ang": 1.77, "bond_order": 0.6, "charge": -0.56, "hydrogen_bonds_accepted": 1, "angle_from_the_leaving_atom": 89}, {"atoms": "Ge2–F5", "group": "F", "length_ang": 1.761, "bond_order": 0.62, "charge": -0.57, "hydrogen_bonds_accepted": 0, "angle_from_the_leaving_atom": 89}]}, {"point": "saddle 1", "what": "Between the two ends of its descents, Ge2–O10 forms.", "unstable_mode_per_cm": "79i", "that_mode_mostly_changes": ["Ge2–O10"], "free_energy_at_25_C_kJ_per_mol": {"ωB97M-V": 33.1, "PBE0-D3(BJ)": 34.5, "r²SCAN-D4": 27.5, "LC-ωPBE-D3(BJ)": 38.9, "ωB97M-V in C-PCM": 35.6}, "energy_without_thermal_terms_by_ωB97M-V_kJ_per_mol": -24.0, "centre": "Ge2", "centre's_charge": 1.96, "centre's_neighbours": [{"atoms": "Ge2–F6", "group": "F, which leaves", "length_ang": 1.791, "bond_order": 0.58, "charge": -0.6, "hydrogen_bonds_accepted": 0}, {"atoms": "Ge2–F1", "group": "F", "length_ang": 1.815, "bond_order": 0.54, "charge": -0.58, "hydrogen_bonds_accepted": 1, "angle_from_the_leaving_atom": 172}, {"atoms": "Ge2–F3", "group": "F", "length_ang": 1.758, "bond_order": 0.62, "charge": -0.58, "hydrogen_bonds_accepted": 0, "angle_from_the_leaving_atom": 95}, {"atoms": "Ge2–F4", "group": "F", "length_ang": 1.769, "bond_order": 0.61, "charge": -0.58, "hydrogen_bonds_accepted": 0, "angle_from_the_leaving_atom": 90}, {"atoms": "Ge2–F5", "group": "F", "length_ang": 1.778, "bond_order": 0.59, "charge": -0.57, "hydrogen_bonds_accepted": 1, "angle_from_the_leaving_atom": 89}, {"atoms": "Ge2–O10", "group": "OH₂", "length_ang": 3.322, "bond_order": 0.03, "charge": -0.77, "hydrogen_bonds_accepted": 1, "angle_from_the_leaving_atom": 80}], "other_imaginary_modes_counted_as_real_per_cm": ["26i"]}, {"point": "intermediate 1", "what": "an adduct", "molecules": "GeH₂OF₅⁻ + HF + 3 H₂O", "free_energy_at_25_C_kJ_per_mol": {"ωB97M-V": -19.6, "PBE0-D3(BJ)": -12.6, "r²SCAN-D4": -25.9, "LC-ωPBE-D3(BJ)": -13.5, "ωB97M-V in C-PCM": -10.8}, "energy_without_thermal_terms_by_ωB97M-V_kJ_per_mol": -85.2, "centre": "Ge2", "centre's_charge": 1.88, "centre's_neighbours": [{"atoms": "Ge2–F6", "group": "F, which leaves", "length_ang": 1.85, "bond_order": 0.48, "charge": -0.6, "hydrogen_bonds_accepted": 1}, {"atoms": "Ge2–F1", "group": "F", "length_ang": 1.814, "bond_order": 0.53, "charge": -0.63, "hydrogen_bonds_accepted": 0, "angle_from_the_leaving_atom": 89}, {"atoms": "Ge2–F3", "group": "F", "length_ang": 1.816, "bond_order": 0.53, "charge": -0.63, "hydrogen_bonds_accepted": 0, "angle_from_the_leaving_atom": 89}, {"atoms": "Ge2–F4", "group": "F", "length_ang": 1.81, "bond_order": 0.54, "charge": -0.62, "hydrogen_bonds_accepted": 0, "angle_from_the_leaving_atom": 90}, {"atoms": "Ge2–F5", "group": "F", "length_ang": 1.816, "bond_order": 0.53, "charge": -0.63, "hydrogen_bonds_accepted": 0, "angle_from_the_leaving_atom": 178}, {"atoms": "Ge2–O9", "group": "OH₂", "length_ang": 1.97, "bond_order": 0.43, "charge": -0.7, "hydrogen_bonds_accepted": 0, "angle_from_the_leaving_atom": 89}]}, {"point": "saddle 2", "what": "Between the two ends of its descents, Ge2–F6 breaks, H17 moves from O10 to F6, H18 moves from F8 to O10, H19 moves from O9 to O11 and H20 moves from O11 to F8.", "unstable_mode_per_cm": "80i", "that_mode_mostly_changes": ["Ge2–F6"], "free_energy_at_25_C_kJ_per_mol": {"ωB97M-V": 44.8, "PBE0-D3(BJ)": 44.1, "r²SCAN-D4": 31.5, "LC-ωPBE-D3(BJ)": 49.0, "ωB97M-V in C-PCM": 49.7}, "energy_without_thermal_terms_by_ωB97M-V_kJ_per_mol": -12.7, "centre": "Ge2", "centre's_charge": 1.89, "centre's_neighbours": [{"atoms": "Ge2–F6", "group": "FH, which leaves", "length_ang": 2.712, "bond_order": 0.09, "charge": -0.55, "hydrogen_bonds_accepted": 1}, {"atoms": "Ge2–F1", "group": "F", "length_ang": 1.813, "bond_order": 0.55, "charge": -0.62, "hydrogen_bonds_accepted": 0, "angle_from_the_leaving_atom": 83}, {"atoms": "Ge2–F3", "group": "F", "length_ang": 1.785, "bond_order": 0.59, "charge": -0.59, "hydrogen_bonds_accepted": 0, "angle_from_the_leaving_atom": 74}, {"atoms": "Ge2–F4", "group": "F", "length_ang": 1.775, "bond_order": 0.59, "charge": -0.6, "hydrogen_bonds_accepted": 0, "angle_from_the_leaving_atom": 175}, {"atoms": "Ge2–F5", "group": "F", "length_ang": 1.825, "bond_order": 0.52, "charge": -0.6, "hydrogen_bonds_accepted": 1, "angle_from_the_leaving_atom": 85}, {"atoms": "Ge2–O9", "group": "OH", "length_ang": 1.807, "bond_order": 0.7, "charge": -0.84, "hydrogen_bonds_accepted": 1, "angle_from_the_leaving_atom": 80}], "other_changing_bonds": [{"atoms": "F6–H17", "length_ang": 1.072, "bond_order": 0.48}, {"atoms": "F8–H20", "length_ang": 1.099, "bond_order": 0.45}, {"atoms": "O10–H17", "length_ang": 1.304, "bond_order": 0.34}, {"atoms": "O11–H20", "length_ang": 1.259, "bond_order": 0.38}]}, {"point": "the products' complex", "molecules": "GeHOF₄⁻ + 2 HF + 3 H₂O", "free_energy_at_25_C_kJ_per_mol": {"ωB97M-V": 31.3, "PBE0-D3(BJ)": 25.3, "r²SCAN-D4": 21.5, "LC-ωPBE-D3(BJ)": 32.8, "ωB97M-V in C-PCM": 35.1}, "energy_without_thermal_terms_by_ωB97M-V_kJ_per_mol": -29.7, "centre": "Ge2", "centre's_charge": 1.92, "centre's_neighbours": [{"atoms": "Ge2–F6", "group": "FH, which leaves", "length_ang": 5.15, "bond_order": 0, "charge": -0.58, "hydrogen_bonds_accepted": 1}, {"atoms": "Ge2–F1", "group": "F", "length_ang": 1.823, "bond_order": 0.52, "charge": -0.59, "hydrogen_bonds_accepted": 1}, {"atoms": "Ge2–F3", "group": "F", "length_ang": 1.813, "bond_order": 0.55, "charge": -0.62, "hydrogen_bonds_accepted": 0}, {"atoms": "Ge2–F4", "group": "F", "length_ang": 1.769, "bond_order": 0.61, "charge": -0.58, "hydrogen_bonds_accepted": 0}, {"atoms": "Ge2–F5", "group": "F", "length_ang": 1.784, "bond_order": 0.58, "charge": -0.56, "hydrogen_bonds_accepted": 1}, {"atoms": "Ge2–O9", "group": "OH", "length_ang": 1.787, "bond_order": 0.74, "charge": -0.83, "hydrogen_bonds_accepted": 1}]}], "barrier": {"at_25_C_kJ_per_mol": {"ωB97M-V": 73.8, "PBE0-D3(BJ)": 67.0, "r²SCAN-D4": 70.1, "LC-ωPBE-D3(BJ)": 70.9, "ωB97M-V in C-PCM": 64.8}, "range_over_the_methods_kJ_per_mol": 9.0, "that_range_as_percent_of_ωB97M-V's_barrier": 12, "by_ωB97M-V_it_runs": "from intermediate 3, a side well that is reached more easily than that top, to saddle 2", "its_parts_by_ωB97M-V_kJ_per_mol": {"energy_in_a_vacuum": -35.6, "the_continuum": 122.7, "zero_point_energy": -12.4, "thermal_enthalpy": -1.6, "minus_T_times_entropy": 0.8}, "the_same_rise_by_the_structures'_B3LYP-D4_kJ_per_mol": 71.0}, "rates": [{"celsius": 25, "barrier_by_ωB97M-V_kJ_per_mol": 73.8, "log10_of_the_rate_per_second_with_1_mol_per_L_of_etchant": {"ωB97M-V": -0.1, "PBE0-D3(BJ)": 1.1, "r²SCAN-D4": 0.5, "LC-ωPBE-D3(BJ)": 0.4, "ωB97M-V in C-PCM": 1.4}, "log10_of_the_dilute_rate_constant_from_the_separate_reactants_by_ωB97M-V_L_per_mol_s": 4.9}, {"celsius": 80, "barrier_by_ωB97M-V_kJ_per_mol": 74.2, "log10_of_the_rate_per_second_with_1_mol_per_L_of_etchant": {"ωB97M-V": 1.9, "PBE0-D3(BJ)": 2.9, "r²SCAN-D4": 2.5, "LC-ωPBE-D3(BJ)": 2.3, "ωB97M-V in C-PCM": 3.2}}], "another_path": {"mechanism": "associative: the centre takes a new group, and the bond breaks afterwards", "points": ["the reactants' complex", {"point": "saddle 3", "what": "Between the two ends of its descents, Ge2–O11 forms and H20 moves from O11 to O7.", "unstable_mode_per_cm": "50i", "that_mode_mostly_changes": ["Ge2–O11"], "free_energy_at_25_C_kJ_per_mol": {"ωB97M-V": 36.6, "PBE0-D3(BJ)": 40.0, "r²SCAN-D4": 33.1, "LC-ωPBE-D3(BJ)": 41.9, "ωB97M-V in C-PCM": 41.1}, "energy_without_thermal_terms_by_ωB97M-V_kJ_per_mol": -18.7, "centre": "Ge2", "centre's_charge": 1.96, "centre's_neighbours": [{"atoms": "Ge2–F6", "group": "F, which leaves", "length_ang": 1.818, "bond_order": 0.54, "charge": -0.59, "hydrogen_bonds_accepted": 1}, {"atoms": "Ge2–F1", "group": "F", "length_ang": 1.761, "bond_order": 0.61, "charge": -0.58, "hydrogen_bonds_accepted": 0, "angle_from_the_leaving_atom": 92}, {"atoms": "Ge2–F3", "group": "F", "length_ang": 1.765, "bond_order": 0.61, "charge": -0.58, "hydrogen_bonds_accepted": 0, "angle_from_the_leaving_atom": 88}, {"atoms": "Ge2–F4", "group": "F", "length_ang": 1.796, "bond_order": 0.57, "charge": -0.61, "hydrogen_bonds_accepted": 0, "angle_from_the_leaving_atom": 175}, {"atoms": "Ge2–F5", "group": "F", "length_ang": 1.767, "bond_order": 0.61, "charge": -0.58, "hydrogen_bonds_accepted": 0, "angle_from_the_leaving_atom": 88}, {"atoms": "Ge2–O11", "group": "OH₂", "length_ang": 3.415, "bond_order": 0, "charge": -0.71, "hydrogen_bonds_accepted": 1, "angle_from_the_leaving_atom": 91}]}, {"point": "intermediate 2", "what": "an adduct", "molecules": "GeHOF₅²⁻ + HF + H₃O⁺ + 2 H₂O", "free_energy_at_25_C_kJ_per_mol": {"ωB97M-V": -2.3, "PBE0-D3(BJ)": 0.3, "r²SCAN-D4": -15.1, "LC-ωPBE-D3(BJ)": 1.5, "ωB97M-V in C-PCM": 11.3}, "energy_without_thermal_terms_by_ωB97M-V_kJ_per_mol": -68.5, "centre": "Ge2", "centre's_charge": 1.87, "centre's_neighbours": [{"atoms": "Ge2–F6", "group": "F, which leaves", "length_ang": 1.852, "bond_order": 0.48, "charge": -0.61, "hydrogen_bonds_accepted": 1}, {"atoms": "Ge2–F1", "group": "F", "length_ang": 1.816, "bond_order": 0.54, "charge": -0.63, "hydrogen_bonds_accepted": 0, "angle_from_the_leaving_atom": 90}, {"atoms": "Ge2–F3", "group": "F", "length_ang": 1.815, "bond_order": 0.53, "charge": -0.63, "hydrogen_bonds_accepted": 0, "angle_from_the_leaving_atom": 177}, {"atoms": "Ge2–F4", "group": "F", "length_ang": 1.876, "bond_order": 0.45, "charge": -0.59, "hydrogen_bonds_accepted": 1, "angle_from_the_leaving_atom": 89}, {"atoms": "Ge2–F5", "group": "F", "length_ang": 1.821, "bond_order": 0.53, "charge": -0.64, "hydrogen_bonds_accepted": 0, "angle_from_the_leaving_atom": 90}, {"atoms": "Ge2–O9", "group": "OH", "length_ang": 1.893, "bond_order": 0.53, "charge": -0.78, "hydrogen_bonds_accepted": 1, "angle_from_the_leaving_atom": 89}]}, {"point": "saddle 4", "what": "Between the two ends of its descents, Ge2–F6 breaks and H14 moves from F8 to F6.", "unstable_mode_per_cm": "53i", "that_mode_mostly_changes": ["Ge2–F6"], "free_energy_at_25_C_kJ_per_mol": {"ωB97M-V": 51.6, "PBE0-D3(BJ)": 48.2, "r²SCAN-D4": 38.9, "LC-ωPBE-D3(BJ)": 51.5, "ωB97M-V in C-PCM": 60.7}, "energy_without_thermal_terms_by_ωB97M-V_kJ_per_mol": -8.4, "centre": "Ge2", "centre's_charge": 1.91, "centre's_neighbours": [{"atoms": "Ge2–F6", "group": "F, which leaves", "length_ang": 3.088, "bond_order": 0.04, "charge": -0.61, "hydrogen_bonds_accepted": 2}, {"atoms": "Ge2–F1", "group": "F", "length_ang": 1.772, "bond_order": 0.59, "charge": -0.59, "hydrogen_bonds_accepted": 0, "angle_from_the_leaving_atom": 172}, {"atoms": "Ge2–F3", "group": "F", "length_ang": 1.816, "bond_order": 0.54, "charge": -0.62, "hydrogen_bonds_accepted": 0, "angle_from_the_leaving_atom": 80}, {"atoms": "Ge2–F4", "group": "F", "length_ang": 1.809, "bond_order": 0.55, "charge": -0.62, "hydrogen_bonds_accepted": 0, "angle_from_the_leaving_atom": 93}, {"atoms": "Ge2–F5", "group": "F", "length_ang": 1.779, "bond_order": 0.6, "charge": -0.59, "hydrogen_bonds_accepted": 0, "angle_from_the_leaving_atom": 70}, {"atoms": "Ge2–O9", "group": "OH", "length_ang": 1.807, "bond_order": 0.69, "charge": -0.81, "hydrogen_bonds_accepted": 1, "angle_from_the_leaving_atom": 74}], "other_changing_bonds": [{"atoms": "F6–H14", "length_ang": 1.15, "bond_order": 0.4}, {"atoms": "F8–H14", "length_ang": 1.136, "bond_order": 0.41}]}, "the products' complex"], "barrier_at_25_C_kJ_per_mol": {"ωB97M-V": 80.7, "PBE0-D3(BJ)": 71.1, "r²SCAN-D4": 77.4, "LC-ωPBE-D3(BJ)": 73.4, "ωB97M-V in C-PCM": 75.8}}, "other_minima": [{"point": "intermediate 3", "what": "an adduct", "molecules": "GeF₆²⁻ + H₃O⁺ + 3 H₂O", "free_energy_at_25_C_kJ_per_mol": {"ωB97M-V": -29.1, "PBE0-D3(BJ)": -23.0, "r²SCAN-D4": -38.5, "LC-ωPBE-D3(BJ)": -21.9, "ωB97M-V in C-PCM": -15.1}, "energy_without_thermal_terms_by_ωB97M-V_kJ_per_mol": -99.7, "centre": "Ge2", "centre's_charge": 1.9, "centre's_neighbours": [{"atoms": "Ge2–F6", "group": "F, which leaves", "length_ang": 1.847, "bond_order": 0.48, "charge": -0.6, "hydrogen_bonds_accepted": 1}, {"atoms": "Ge2–F1", "group": "F", "length_ang": 1.817, "bond_order": 0.53, "charge": -0.63, "hydrogen_bonds_accepted": 0, "angle_from_the_leaving_atom": 90}, {"atoms": "Ge2–F3", "group": "F", "length_ang": 1.847, "bond_order": 0.48, "charge": -0.6, "hydrogen_bonds_accepted": 1, "angle_from_the_leaving_atom": 89}, {"atoms": "Ge2–F4", "group": "F", "length_ang": 1.817, "bond_order": 0.53, "charge": -0.63, "hydrogen_bonds_accepted": 0, "angle_from_the_leaving_atom": 178}, {"atoms": "Ge2–F5", "group": "F", "length_ang": 1.817, "bond_order": 0.53, "charge": -0.63, "hydrogen_bonds_accepted": 0, "angle_from_the_leaving_atom": 90}, {"atoms": "Ge2–F8", "group": "F", "length_ang": 1.846, "bond_order": 0.48, "charge": -0.6, "hydrogen_bonds_accepted": 1, "angle_from_the_leaving_atom": 89}]}], "ways_into_side_wells": [{"from": "the reactants' complex", "to": "intermediate 3", "point": "saddle 5", "what": "Between the two ends of its descents, Ge2–F8 forms and H19 moves from F8 to O11.", "unstable_mode_per_cm": "59i", "that_mode_mostly_changes": ["Ge2–F8"], "free_energy_at_25_C_kJ_per_mol": {"ωB97M-V": 31.2, "PBE0-D3(BJ)": 34.9, "r²SCAN-D4": 24.4, "LC-ωPBE-D3(BJ)": 37.9, "ωB97M-V in C-PCM": 37.4}, "energy_without_thermal_terms_by_ωB97M-V_kJ_per_mol": -27.2, "centre": "Ge2", "centre's_charge": 1.96, "centre's_neighbours": [{"atoms": "Ge2–F6", "group": "F, which leaves", "length_ang": 1.812, "bond_order": 0.55, "charge": -0.58, "hydrogen_bonds_accepted": 1}, {"atoms": "Ge2–F1", "group": "F", "length_ang": 1.757, "bond_order": 0.62, "charge": -0.58, "hydrogen_bonds_accepted": 0, "angle_from_the_leaving_atom": 95}, {"atoms": "Ge2–F3", "group": "F", "length_ang": 1.805, "bond_order": 0.56, "charge": -0.59, "hydrogen_bonds_accepted": 1, "angle_from_the_leaving_atom": 170}, {"atoms": "Ge2–F4", "group": "F", "length_ang": 1.769, "bond_order": 0.61, "charge": -0.58, "hydrogen_bonds_accepted": 0, "angle_from_the_leaving_atom": 88}, {"atoms": "Ge2–F5", "group": "F", "length_ang": 1.768, "bond_order": 0.61, "charge": -0.58, "hydrogen_bonds_accepted": 0, "angle_from_the_leaving_atom": 88}, {"atoms": "Ge2–F8", "group": "FH", "length_ang": 3.262, "bond_order": 0, "charge": -0.58, "hydrogen_bonds_accepted": 1, "angle_from_the_leaving_atom": 80}], "other_changing_bonds": [{"atoms": "F8–H19", "length_ang": 1.067, "bond_order": 0.48}, {"atoms": "O11–H19", "length_ang": 1.308, "bond_order": 0.34}]}], "net_reaction": {"about": "That bond's reaction with the neutral reagent, between separate molecules in the continuum with no explicit water, each at 1 mol/L but for water, which is pure. Against eight measured equilibria, ωB97M-V's net reactions are 28 kJ/mol (109%) too favourable for the four in which HF replaces a borate's OH, and 6 (47%) off on average for the rest. Against the NBS tables (Wagman et al., J. Phys. Chem. Ref. Data 11, Suppl. 2, 1982), ωB97M-V in SMD hydrates a lone HF 14 kJ/mol (43%) too weakly, and a water 4 kJ/mol (16%) too strongly, which by itself makes the side with HF too high.", "smiles": "O + [F][Ge-]([F])([F])([F])[F] >> F + [OH][Ge-]([F])([F])([F])[F]", "free_energy_at_25_C_kJ_per_mol": {"ωB97M-V": 22.4, "PBE0-D3(BJ)": 22.0, "r²SCAN-D4": 25.1, "LC-ωPBE-D3(BJ)": 22.8, "CCSD(T)": 19.6, "ωB97M-V in C-PCM": 20.6}, "energy_without_thermal_terms_by_ωB97M-V_kJ_per_mol": 29.1}, "other_saddles_or_held_points": {"about": "These are the structures' own B3LYP-D4 energies, with no thermal terms, above the reactants' complex. None is on the paths above.", "list": [{"between": ["intermediate 2", "intermediate 1"], "is_a_saddle": true, "energy_kJ_per_mol": -39.0, "changing_bonds_ang": ["O–H 1.14", "O–H 1.28"]}]}, "starts_in_the_search": 9310, "series": ["[MF₄–F]⁻, in which what changes is the element M", "[GeF₄–F]⁻ with each etchant"], "structures_ang": {"the separate cluster": ["F 0.041 0.384 -1.724", "Ge 0.000 0.000 0.001", "F -0.910 -1.513 -0.354", "F 0.907 1.513 0.363", "F 1.306 -0.955 0.715", "F -1.343 0.570 0.999"], "the reactants' complex": ["F 0.097 3.793 -1.141", "Ge 0.137 2.121 -0.603", "F -1.114 2.444 0.658", "F 1.299 1.712 0.668", "F -0.953 0.965 -1.362", "F 1.394 1.709 -1.839", "O 1.833 -1.059 -1.979", "F -2.001 -1.980 -0.161", "O -2.064 0.002 1.821", "O 0.618 -0.618 2.226", "O 0.374 -2.183 0.024", "H 0.874 -1.759 -0.722", "H 1.558 -1.368 -2.857", "H 1.710 -0.089 -2.005", "H -2.176 -0.629 1.082", "H -1.898 0.864 1.395", "H 1.042 0.185 1.875", "H -0.345 -0.395 2.209", "H -0.960 -2.073 -0.123", "H 0.576 -1.641 0.835"], "saddle 1": ["F -1.578 -1.433 -0.451", "Ge -0.799 -2.099 1.046", "F -1.901 -3.466 1.136", "F 0.619 -2.483 0.060", "F -1.479 -0.713 1.928", "F 0.117 -2.552 2.518", "O -0.802 1.955 1.170", "F -1.224 2.402 -1.522", "O -0.417 0.272 -2.247", "O 1.435 0.359 1.110", "O 2.149 0.182 -1.494", "H -1.011 2.167 0.235", "H -1.353 1.183 1.383", "H 2.640 0.975 -1.759", "H -0.871 1.475 -1.857", "H -0.833 -0.390 -1.655", "H 0.691 1.009 1.161", "H 2.069 0.638 1.788", "H 0.559 0.235 -2.030", "H 1.990 0.285 -0.520"], "intermediate 1": ["F -2.219 -0.458 -1.912", "Ge -1.243 -1.586 -0.880", "F -0.144 -2.583 0.167", "F -2.653 -2.689 -0.609", "F -0.717 -2.520 -2.345", "F -1.718 -0.600 0.613", "O 0.193 0.500 2.121", "F 0.110 2.801 1.485", "O 0.272 -0.360 -1.167", "O 2.283 -0.488 0.622", "O -0.242 2.199 -1.155", "H 0.152 1.800 1.789", "H -0.542 0.067 1.623", "H -0.158 2.510 -0.226", "H 0.039 0.628 -1.163", "H 1.033 -0.478 -0.534", "H 3.030 0.103 0.434", "H 2.678 -1.352 0.826", "H 1.011 0.131 1.710", "H -1.165 2.373 -1.399"], "saddle 2": ["F -2.441 -0.501 2.000", "Ge -1.663 0.976 1.293", "F -3.052 1.114 0.178", "F -2.167 2.094 2.575", "F -0.832 2.244 0.276", "F -1.128 -0.708 -0.764", "O 0.722 -2.657 -0.232", "F 2.454 0.669 -1.666", "O -0.026 0.382 1.776", "O -0.124 1.004 -2.062", "O 2.126 -0.452 0.383", "H -0.030 -2.081 -0.489", "H 0.963 -3.135 -1.040", "H -0.321 1.749 -1.458", "H 1.753 -1.347 0.148", "H -0.128 -0.409 2.331", "H -0.658 0.019 -1.397", "H 0.863 0.899 -2.015", "H 1.373 -0.016 0.866", "H 2.319 0.154 -0.704"], "the products' complex": ["F -1.487 -0.567 1.368", "Ge -1.128 1.190 1.692", "F -0.728 2.912 2.097", "F -2.384 1.186 2.937", "F 0.502 0.713 2.240", "F -0.686 -1.825 -2.459", "O 0.079 -2.459 0.120", "F 2.416 0.503 -1.410", "O -1.487 1.577 -0.015", "O -0.175 0.494 -2.158", "O 2.132 -0.808 0.560", "H -0.181 -2.367 -0.820", "H -0.551 -1.880 0.595", "H -0.654 0.849 -1.368", "H 1.429 -1.492 0.356", "H -1.421 2.536 -0.163", "H -0.475 -0.814 -2.333", "H 0.783 0.559 -1.934", "H 1.709 -0.235 1.231", "H 2.306 -0.074 -0.534"], "saddle 3": ["F -2.877 0.751 2.720", "Ge -1.977 0.783 1.206", "F -0.300 0.257 1.368", "F -1.453 2.485 1.439", "F -2.947 1.284 -0.183", "F -2.422 -0.940 0.834", "O 1.176 -1.306 -1.316", "F 1.448 2.439 -0.613", "O -0.580 -2.881 0.129", "O 2.939 0.223 0.235", "O -0.141 0.962 -1.667", "H 0.611 -1.893 -0.761", "H 1.833 -0.903 -0.703", "H 0.755 1.846 -1.083", "H -1.234 -2.224 0.441", "H -0.207 -3.264 0.938", "H 2.491 1.073 0.045", "H 2.844 0.103 1.192", "H -0.258 1.148 -2.612", "H 0.298 0.059 -1.608"], "intermediate 2": ["F 1.743 3.006 -1.246", "Ge 0.291 1.936 -1.034", "F -0.578 3.212 -0.080", "F 1.074 1.309 0.551", "F -0.408 2.547 -2.600", "F 1.156 0.577 -1.947", "O -1.055 -1.481 2.466", "F -2.302 0.559 1.307", "O -1.190 0.788 -0.762", "O 1.116 -1.161 1.188", "O 0.940 -2.005 -1.215", "H 1.066 -1.120 -1.629", "H -1.515 -2.308 2.253", "H -1.613 -0.758 2.084", "H -1.039 -0.096 -1.131", "H -1.778 0.675 0.366", "H 1.124 -0.174 0.988", "H 0.236 -1.349 1.707", "H 1.054 -1.608 0.262", "H 1.679 -2.551 -1.528"], "saddle 4": ["F -0.293 3.597 1.973", "Ge -0.429 1.875 1.573", "F 0.764 1.375 2.848", "F -1.660 2.160 0.279", "F -1.731 1.229 2.599", "F -0.600 -1.195 1.296", "O 0.027 0.184 -1.885", "F 1.396 -2.125 0.681", "O 0.740 1.414 0.276", "O 1.703 -1.739 -1.900", "O -1.999 -1.031 -0.919", "H -0.846 -0.282 -1.589", "H 0.315 0.719 -1.067", "H 0.408 -1.656 0.991", "H 2.613 -1.465 -2.091", "H 1.547 1.027 0.654", "H 1.679 -1.938 -0.926", "H 0.729 -0.571 -1.972", "H -1.589 -1.118 -0.019", "H -2.773 -0.459 -0.802"], "intermediate 3": ["F 2.831 -2.310 -0.215", "Ge 1.043 -2.074 0.006", "F -0.767 -1.776 0.225", "F 0.673 -3.327 -1.256", "F 0.997 -3.324 1.324", "F 1.371 -0.766 1.268", "O -0.832 0.906 -2.142", "F 1.065 -0.769 -1.299", "O -2.122 0.162 1.461", "O -1.059 2.071 0.128", "O 1.323 1.892 1.053", "H -1.551 1.354 0.681", "H -0.450 1.449 -2.849", "H -0.136 0.248 -1.907", "H -1.654 -0.606 1.054", "H -3.064 0.021 1.275", "H -0.995 1.678 -0.821", "H -0.094 2.072 0.489", "H 1.422 0.911 1.104", "H 1.998 2.189 0.423"], "saddle 5": ["F 0.262 3.647 -1.208", "Ge -0.368 2.034 -0.917", "F -1.411 2.514 0.476", "F 0.684 1.193 0.230", "F -1.831 1.800 -1.883", "F 0.577 1.251 -2.249", "O 0.364 -1.288 2.533", "F -1.497 -1.019 -0.683", "O 2.330 -0.810 -1.563", "O -1.991 0.011 1.822", "O 0.512 -2.111 -0.043", "H 1.245 -1.674 -0.555", "H 1.041 -0.658 2.825", "H -0.450 -0.745 2.389", "H 1.777 -0.061 -1.866", "H 2.552 -1.302 -2.368", "H -1.957 -0.384 0.924", "H -1.856 0.960 1.648", "H -0.594 -1.523 -0.421", "H 0.612 -1.835 0.908"]}, "run_times": ["search by a learned potential (OrbMol-v2) plus a model of solvation, 3 runs (14 to 20 atoms): 142 to 1,241 s each on 16 vCPUs (AMD EPYC, Intel Xeon).", "convergence of saddles, with the descents to their ends, by B3LYP-D4 in C-PCM water, in PySCF, 6 runs (20 atoms): 475 to 888 s each on 8 vCPUs (AMD EPYC, Intel Xeon).", "relaxation of the lowest candidates by B3LYP-D4 in C-PCM water, in PySCF, 5 runs (20 atoms): 220 to 539 s each on 8 vCPUs (AMD EPYC, Intel Xeon).", "vibrations by B3LYP-D4 in C-PCM water, in PySCF, 10 runs (20 atoms): 333 to 631 s each on 16 vCPUs (AMD EPYC, Intel Xeon).", "def2-TZVPD single points in PySCF, in four functionals in SMD water, and in ωB97M-V also in C-PCM and a vacuum, 17 runs (2 to 20 atoms): 11 to 982 s each on 4 vCPUs (AMD EPYC, Intel Xeon).", "search by a learned potential (OrbMol-v2) plus a model of solvation, 4 runs (2 to 7 atoms): 10 to 29 s each on 4 vCPUs (AMD EPYC, Intel Xeon).", "relaxation of the lowest candidates by B3LYP-D4 in C-PCM water, in PySCF, 7 runs (2 to 14 atoms): 12 to 144 s each on 4 vCPUs (AMD EPYC, Intel Xeon).", "vibrations by B3LYP-D4 in C-PCM water, in PySCF, 7 runs (2 to 14 atoms): 7 to 233 s each on 4 vCPUs (AMD EPYC)."]}